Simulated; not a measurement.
{"material": "monolayer HfSe₂ on Ni(110)", "family": "contacts to monolayer semiconductors", "design": {"channel": "HfSe2", "contact": "Ni", "face": "(110)"}, "method": "r²SCAN+rVV10 with PAW at 420 eV and 0.1 eV of Gaussian smearing relaxes one sheet on a slab at least 6.5 Å thick, from a structure that the learned potential PET-MAD has chosen and relaxed. A metal's values are the mean of two thicknesses. The free sheet's band edges are HSE06's, with spin–orbit shifts from r²SCAN in VASP.", "check_against_measurements": {"summary": "Against published spectra of 18 monolayers on clean conductors (such as those of Bruix et al.), hole barriers were 0.20 eV off (root mean square, and 0.64 at worst), and the change from one channel to another 0.13 eV off, while three monolayer transistors' electron barriers (Xing et al. and Liu et al.) were 0.16 to 0.63 eV under the calculated ones. The change from one contact to another is much less sure: in those spectra it was 0.23 eV off, no better than predicting no change (0.20), and in devices, mostly of thicker flakes that were calculated as one sheet, it was 0.34 eV off against 0.42, a gain that rests on one laboratory's series, with only 5 of 14 large calculated changes measured at half their size or more. One more measured contact gave no result, as its relaxation didn't settle. A later comparison, with one spectrum each of MoSSe, WSSe, PtTe₂, phosphorene, arsenene and PbI₂ (such as that of Sakano et al.), was worse: their hole barriers were 0.38 eV off (0.73 for phosphorene), and a change of channel 0.41 eV, against 0.73 for predicting none. Beyond those, only the dichalcogenides of Mo and W, PtSe₂, InSe and GaSe were compared. The other properties, the metallic compounds and most of the other contacts weren't.", "properties": {"electron barrier": {"bar": "missed, with an error of 0.23 eV in a change of contact in spectra, against 0.20 for predicting no change, though it met the bar in devices and, over all the spectra, for a change of channel", "least_change_taken_as_resolved": "0.45 eV"}, "hole barrier": {"bar": "missed, with an error of 0.23 eV in a change of contact in spectra, against 0.20 for predicting no change, though it met the bar in devices and, over all the spectra, for a change of channel", "least_change_taken_as_resolved": "0.45 eV"}}, "failed": {"a barrier's change between two contacts, against spectra": "an error in a change of 0.23 eV, against a bar of 0.40 and 0.20 for predicting no change, though it beat that against devices"}}, "no_result": "The electrons did not reach self-consistency.", "run_times": ["starting structure from the learned potential PET-MAD, 2 runs (128 to 142 atoms): 148 to 158 s each on 16 vCPUs (AMD EPYC).", "r²SCAN+rVV10 relaxation in our DFT code, 3 runs (128 to 142 atoms): 3,909 to 6,109 s each on 60 vCPUs (AMD EPYC).", "r²SCAN+rVV10 single point in our DFT code (142 atoms): 2,544 s on 60 vCPUs (AMD EPYC).", "a step, with no result: 18,220 s on 60 vCPUs (Intel Xeon)."]}